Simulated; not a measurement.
{"formula": "HfTi2Pt4Sb4", "space_group": "I-42m", "property": "band gap under pressure", "method": {"name": "r²SCAN, from cells of slightly less and more volume with the shape and atoms relaxed, at 0 K", "program": "dft", "known_error": "In our tests of r²SCAN on nine mostly stiff crystals without moments, the gap's dE/d ln V was on average 1.0 eV from the measured one and its dE/dP 7 meV per GPa, though a soft crystal's error per GPa can be many times that."}, "notes": ["The slopes leave out spin–orbit coupling, which can change them.", "The remaining notes are on the crystal's structure and ground state.", "With spin–orbit coupling a gap in r²SCAN is usually too narrow, so it needn't be nearer the real one than the gap without."], "caution": "Some of these results are doubtful; see the notes after them.", "structure": {"cell": {"a": 6.268, "c": 12.271}, "sites": [["Hf", "2a", 0, 0, 0], ["Ti", "4d", 0, 0.5, 0.25], ["Pt", "8i", 0.2362, 0.2362, 0.1336], ["Sb", "4c", 0, 0.5, 0], ["Sb", "4e", 0, 0, 0.2663]], "relaxed_in": "r²SCAN", "starting_structure": "a calculated one from the Open Quantum Materials Database"}, "values": {"gap_slope_with_pressure_meV_per_GPa": 1.6, "gap_slope_with_log_volume_eV": -0.21, "least_direct_gap_slope_with_log_volume_eV": -0.49, "hydrostatic_bulk_modulus_GPa": 131}, "ground_state": {"method": "r²SCAN", "program": "dft", "energy_above_hull_meV_per_atom": 8, "band_gap_eV": 1.03, "band_gap_with_spin_orbit_eV": 0.9, "magnetic_order": "none"}, "notes_on_the_results": {"notes": ["With 2% less and more volume (steps of 0.02 in ln V), and the shape and atoms relaxed, the pressure changes by +2.75 and −2.49 GPa, which is a bulk modulus of 131 GPa. Each 1% of volume changes a by 0.32% and c by 0.37%.", "The r²SCAN gap changes by +4 meV when squeezed and by −5 meV when stretched, so dE/d ln V is −0.21 eV and dE/dP is 1.6 meV per GPa.", "The least direct gap changes by +10 meV when squeezed and by −10 meV when stretched, so its dE/d ln V is −0.49 eV and its dE/dP is 3.8 meV per GPa.", "A slope of under 1 eV in the volume is within the method's error, so even its sign is unsure.", "The remaining notes are on the crystal's structure and ground state.", "Without spin–orbit coupling, a narrow gap in r²SCAN of a compound of Sb, Te, Hg or Tl can be too wide as well as too narrow."]}, "run_times": {"this_property": ["r²SCAN relaxation in a fixed cell, 5 runs (11 atoms, 147 k-points): from 12 s (2 steps) to 21 s (4 steps) on 16 vCPUs (AMD EPYC), summing to 80 s.", "r²SCAN single point with band energies, 3 runs (11 atoms, 36 k-points, bands at 32 k-points): 21 to 22 s each on 4 vCPUs (AMD EPYC), summing to 65 s.", "Together these used 26 vCPU-minutes."]}}